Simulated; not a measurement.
{"subject": "Segregation of N as an interstitial to the coincidence interface of tetragonal MoSi2(110) with β-Si3N4(0001)", "series": ["Guests as interstitials at the coincidence interface of tetragonal MoSi2(110) with β-Si3N4(0001), in which the guest changes", "N as an interstitial at the interfaces of MoSi2 (C11b), in which the other material or the faces that meet changes"], "method": "Plane-wave PAW r²SCAN, at a cutoff of 510 eV, with no spin–orbit coupling, zero-point energy or entropy. The periodic cell has 110 sites and one guest for every 0.53 nm² of the interface, 7.8 Å from its images. Its size is fixed, and its second interface, whose atoms are held, is 13.6 Å away across the MoSi2. The learned potential PET-MAD proposed forms at the interface from 66 starts. r²SCAN relaxed 7 of those forms, mostly the likeliest to be lowest. The perfect crystal, in a cell of 81 sites, was searched likewise. The potential also started the guest on the host's sites, with that atom pushed into a hole or onto the face, and in further holes. Forms that DFT found lower from those are included. Throughout, the perfect crystal included, the guest is an added atom. It may prefer another sort of site, which isn't compared here. A guest beside a vacancy wasn't tried, and a large one may lie lower there. Nor was it tried on the sites of the Si3N4 or inside that, where it may lie lower. Relaxations ran to 0.015 eV/Å, looser than the program's default, on 6 k-points with a Gaussian smearing of 0.25 eV. Each energy is a single point on 42 k-points, at a smearing of 0.15 eV, with a search for lower electronic states, extrapolated to no smearing. In those the program solves a few k-points and interpolates to the rest, which isn't its default, and the search's trials take a coarser mesh. The other cells' meshes are about as dense. The other methods are such single points on r²SCAN's lowest structures, scaled to their own volume of MoSi2: PBEsol (480 eV, lengths × 0.9978) and RPBE (480 eV, lengths × 1.0101). Neighbours are an element's atoms up to 1.25 times as far as its nearest. A segregation energy is a form's energy less that of the guest's lowest form in the perfect crystal, so a negative one means that the interface binds it. The perfect crystal's lowest form was also relaxed in r²SCAN in a cell of 432 sites. That changes its lowest energy by -0.02 eV in r²SCAN, -0.02 eV in PBEsol and -0.03 eV in RPBE, and the segregation energies count from there. Whether the guest would dissolve or precipitate isn't tested.", "known_errors": "In our tests on 6 cases at interfaces, twice the area moved the lowest segregation energy by 0.04 eV on average (8% of the mean size, and at most 0.11 eV), and the change in the work of separation by 0.07 eV on average (8% of the mean size, and at most 0.18 eV). Harder searches on other potentials found a form over 0.05 eV lower, in the bulk or at the interface, in none of 20 random cases, and on the faces in 4 of 20. None of those tests had a compound wire or SiO2. An added guest in a conducting compound has many forms. In MoSi2 and WSi2 a defect's energy can converge slowly with the cell's size. So a weak binding's sign may differ at a lower coverage. ", "lab_check": "Too few measurements could be compared to pass or fail our segregation energies at interfaces. Against the only one, a loosely measured enthalpy at Al's interface with Al₂O₃, r²SCAN bound the guest too weakly, by 57% of the measured size.", "clean_interface": {"method": "r²SCAN", "surface_cells_of_wire_and_partner": [3, 1], "angle_between_their_shortest_lattice_vectors_deg": 29.9, "wire_strain_percent": 0, "partner_principal_strains_percent": [3.1, 2.8], "wire_thickness_A": 13.6, "partner_thickness_A": 12.1, "wire_atoms_in_a_full_layer": 9, "wire_atoms_added_at_the_interface": 0, "wires_outer_layers": [{"atoms": 9, "spacing_from_the_partners_first_layer_A": 2.05}], "pairs_across_the_interface": {"Mo-N": {"shortest_A": 2.8}, "Mo-Si": {"shortest_A": 2.46, "within_3.18_A": {"pairs_per_nm2": 5.6, "mean_A": 2.51}}, "Si-N": {"shortest_A": 1.77, "within_2.18_A": {"pairs_per_nm2": 7.5, "mean_A": 1.89}}, "Si-Si": {"shortest_A": 2.51, "within_2.66_A": {"pairs_per_nm2": 7.5, "mean_A": 2.57}}}, "work_of_separation_J_m2": 2.25, "work_of_adhesion_against_a_perfect_face_J_m2": 2.25, "work_of_parting_one_layer_within_the_wire_J_m2": 3.57, "found_by": "learned potentials' searches over translations and the number of the wire's formula units, with the lowest forms relaxed in r²SCAN. The orientation and termination were chosen, and the interface was kept sharp."}, "in_the_perfect_crystal": [{"form": "interstitial", "r²SCAN": {"nearest_site_of_the_clean_cell_A": 1.64, "guest_to_neighbours_A": {"Si": [1.75, 1.75], "Mo": [2.05, 2.05]}, "guest_Voronoi_volume_A3": 8.5, "largest_move_of_the_host_A": 0.2, "guest_Bader_charge_e": -2.16}}, {"form": "interstitial", "r²SCAN": {"nearest_site_of_the_clean_cell_A": 1.41, "guest_to_neighbours_A": {"Si": [1.72, 1.72], "Mo": [1.97, 2.35, 2.35]}, "guest_Voronoi_volume_A3": 9.6, "largest_move_of_the_host_A": 0.39, "guest_Bader_charge_e": -2.12, "above_the_lowest_eV": 0.49}}], "at_the_interface": [{"form": "interstitial, 1.4 Å from the plane", "such_places_per_nm2": 1.88, "r²SCAN": {"nearest_site_of_the_clean_cell_A": 1.45, "guest_to_neighbours_A": {"Si": [1.8, 1.8], "Mo": [2.13, 2.17, 2.25]}, "guest_Voronoi_volume_A3": 9.8, "largest_move_of_the_host_A": 0.47, "guest_Bader_charge_e": -2.09, "segregation_energy_eV": -4.54}}, {"form": "interstitial, 1.2 Å from the plane", "such_places_per_nm2": 1.88, "r²SCAN": {"nearest_site_of_the_clean_cell_A": 1.36, "guest_to_neighbours_A": {"Si": [1.71, 1.73], "Mo": [2.23, 2.28, 2.28]}, "guest_Voronoi_volume_A3": 11.0, "largest_move_of_the_host_A": 0.4, "guest_Bader_charge_e": -2.16, "segregation_energy_eV": -3.76}}, {"form": "interstitial, 0.5 Å from the plane", "such_places_per_nm2": 1.88, "r²SCAN": {"nearest_site_of_the_clean_cell_A": 1.34, "guest_to_neighbours_A": {"Si": [1.67, 1.68], "Mo": [2.27, 2.44]}, "guest_Voronoi_volume_A3": 12.0, "largest_move_of_the_host_A": 0.41, "guest_Bader_charge_e": -2.16, "segregation_energy_eV": -3.73}}, {"form": "interstitial, 0.5 Å from the plane", "such_places_per_nm2": 1.88, "r²SCAN": {"nearest_site_of_the_clean_cell_A": 1.53, "guest_to_neighbours_A": {"Si": [1.79, 1.82, 1.85], "Mo": [2.08], "N": [2.41, 2.6]}, "guest_Voronoi_volume_A3": 10.2, "largest_move_of_the_host_A": 0.49, "guest_Bader_charge_e": -2.25, "segregation_energy_eV": -3.52}}, {"form": "interstitial, 1.4 Å from the plane", "such_places_per_nm2": 1.88, "r²SCAN": {"nearest_site_of_the_clean_cell_A": 0.83, "guest_to_neighbours_A": {"Si": [1.74, 1.93], "Mo": [2.23, 2.26, 2.71]}, "guest_Voronoi_volume_A3": 10.1, "largest_move_of_the_host_A": 0.92, "guest_Bader_charge_e": -1.94, "segregation_energy_eV": -3.51}}, {"form": "interstitial, 1.4 Å from the plane", "such_places_per_nm2": 1.88, "r²SCAN": {"nearest_site_of_the_clean_cell_A": 1.45, "guest_to_neighbours_A": {"Si": [1.73, 1.96], "Mo": [2.19, 2.32, 2.62]}, "guest_Voronoi_volume_A3": 10.2, "largest_move_of_the_host_A": 0.5, "guest_Bader_charge_e": -1.93, "segregation_energy_eV": -3.28}}], "lowest_form": {"segregation_energy_eV": {"r²SCAN": -4.54, "PBEsol": -3.92, "RPBE": -3.89}, "agreement": "The methods agree on the sign. In r²SCAN, PBEsol and RPBE the interface binds the guest. They span 0.65 eV, or 14% of the largest."}, "cohesion": {"method": "The cell is parted between its two materials by 13 Å of vacuum, with a dipole correction, and relaxed. The change in the work of separation is the guest's energy on the faces less that in its lowest form at the interface (Rice and Wang's measure), so a positive one strengthens it and a negative one embrittles it. This is ideal brittle parting, with no plasticity, and it matters only as far as the guest gathers there. r²SCAN relaxed 6 of the potential's forms on the faces. The two materials stay joined at the cell's second interface.", "lab_check": "This sort missed its lab check, of the sign of a guest's effect on adhesion. With the guest in the lowest form that counted on either face, r²SCAN (in some cases r²SCAN+rVV10) had the right sign in 12 of 13 cases where it lowers a measured adhesion, and in 6 of 11 where it raises one (3 of 11 before we found values on oxides' faces unsound, and stopped counting them). With the guest kept on the wire's face those were 9 of 13 and 9 of 11. Most of the measurements are loose, and a bare face can be far more reactive than a real one.", "doubts": ["Some of these results are doubtful; see the notes after them."], "with_the_guest_on_the_face_of_the_wire": {"form": "added, 0.8 Å beyond the outermost plane of the face of MoSi2", "r²SCAN": {"guest_to_neighbours_A": {"Si": [1.73, 1.73]}, "largest_move_of_the_host_A": 0.2, "guest_Bader_charge_e": -2.1, "change_in_work_function_eV": 0.38, "segregation_energy_eV": -4.45}}, "with_the_guest_on_the_face_of_the_other_material": {"form": "added, 0.7 Å beyond the outermost plane of the face of Si3N4", "r²SCAN": {"guest_to_neighbours_A": {"N": [1.24]}, "largest_move_of_the_host_A": 1.32, "guest_Bader_charge_e": -0.69, "change_in_work_function_eV": 0.03}}, "notes_on_the_results": {"doubts": ["So its faces are metastable, and the value of a guest that disturbs them is unsure by up to about 0.3 eV.", "The bare Si3N4 is rough and soft. "]}}, "structure": {"about": "The lowest form at the interface, relaxed in r²SCAN, in Å, from the guest outwards. The interface is normal to z.", "cell": [[6.765, 3.918, 0.0], [-6.787, 3.918, 0.0], [-1.081, -1.004, 25.682]], "atoms": "N 0.00 0.00 0.00; Si -1.29 -0.87 0.89; Si 1.58 0.68 0.53; Mo 0.16 0.07 -2.12; Mo -0.84 2.00 0.02; Mo 1.31 -1.83 0.03; N -0.89 -0.76 2.54; Si 0.85 -1.06 2.46; N 1.39 0.69 2.37; Si -2.09 -1.23 -2.10; Si 0.16 2.09 2.43; Si -2.11 1.41 -2.12; Si -3.23 0.71 0.07; Si 0.18 -2.55 -2.12; Si -0.91 -3.26 0.05; Si 0.19 2.72 -2.11; Si 2.48 -1.21 -2.10; Si 2.43 1.39 -2.07; Mo -3.24 -1.91 0.06; Si 3.80 -0.80 0.72; Si 3.23 1.07 2.44; Si -2.02 -0.70 3.85; Si -0.97 -0.54 -4.33; N -0.73 2.07 3.91; N 1.27 -1.87 3.91; N 3.80 -0.59 2.49; Si 1.29 0.77 -4.34; Mo -4.33 0.11 -2.17; N -3.11 0.67 3.67; Mo 1.29 -1.83 -4.36; Mo -0.97 2.07 -4.37; Si -2.47 2.32 3.79; Mo 4.71 0.08 -2.16; N -3.07 -2.10 3.91; Si -5.35 -0.33 0.75; Si 0.73 -0.97 5.29; N -1.03 -0.77 5.28; N 1.43 0.66 5.22; Si -3.24 0.76 -4.35; Si 3.55 -0.54 -4.36; Si 1.28 3.38 -4.37; Si 0.36 2.08 5.28; Mo 3.54 2.07 -4.37; N -5.53 -0.47 2.50; Si -4.86 0.42 3.80; Si 3.19 0.86 5.28; Mo 0.13 0.13 -6.58; N 3.90 -0.76 5.27; Si -2.13 -1.17 -6.58; Si -2.03 -0.78 6.70; N 1.22 -1.85 6.70; Si 0.15 -2.47 -6.62; N -0.60 2.09 6.72; Si -2.12 1.44 -6.63; Si 2.39 -1.17 -6.59; Si 0.12 2.74 -6.62; Si 2.40 1.45 -6.61; Si 5.79 0.76 -4.34; N -3.08 0.65 6.66; Si -2.37 2.27 6.68; N -5.36 -0.41 5.26; N -3.05 -2.23 6.71; Mo -4.38 0.14 -6.59; Mo 4.65 0.13 -6.59; N -1.01 -0.81 8.12; Si 0.75 -0.99 8.14; Si -4.84 0.45 6.68; N 1.46 0.63 8.15; Si 0.41 2.06 8.15; Si 3.22 0.82 8.14; Si -1.03 -0.50 -8.80; Si 1.24 0.81 -8.81; Mo 1.25 -1.81 -8.79; N 3.96 -0.79 8.12; Mo -1.03 2.12 -8.82; Si 3.50 -0.51 -8.85; Si -3.29 0.81 -8.94; Si 1.23 3.44 -8.87; Mo 3.49 2.13 -8.78; N -5.33 -0.41 8.10; Si -1.99 -0.80 9.56; N 1.27 -1.87 9.54; N -0.57 2.05 9.59; Si -2.33 2.25 9.54; N -3.04 0.62 9.59; N -3.02 -2.23 9.55; Si 5.73 0.81 -8.85; Si -4.80 0.43 9.53; Mo 0.07 0.19 -10.90; N -0.92 -0.80 10.94; Si 0.83 -1.02 11.00; Si 0.08 -2.37 -10.97; N 1.49 0.61 11.12; Si 0.41 2.01 11.06; Si 2.41 1.48 -10.94; Si 3.23 0.85 10.99; Si -2.09 1.49 -11.25; N 3.95 -0.76 10.92; Si 0.26 2.71 -11.42; Si 2.15 -0.99 -11.61; Si -2.17 -1.26 -11.64; Mo 4.63 0.17 -10.98; Mo -4.45 0.24 -11.11; N -5.30 -0.50 10.91; N 1.37 -1.99 12.32; Si -1.83 -0.79 12.41; N -0.63 2.13 12.47; N -3.01 0.62 12.42; N -2.98 -2.11 12.30; Si -4.76 0.31 12.34; Si 4.38 -1.55 12.41"}, "run_times": ["relaxations with the learned potential PET-MAD, which propose the guest's sites, 4 runs (81 to 110 atoms): 99 to 503 s each on 16 vCPUs (AMD EPYC).", "r²SCAN relaxation, 31 runs (81 to 111 atoms): 67 to 508 s each on 8 vCPUs (AMD EPYC, Intel Xeon).", "r²SCAN single point, with a search for lower electronic states, in the DFT code, 15 runs (81 to 111 atoms): 309 to 1,183 s each on 8 vCPUs (AMD EPYC, Intel Xeon).", "PBEsol stresses of the perfect crystal, for its lattice, in the DFT code (3 atoms): 20 s on 16 vCPUs (AMD EPYC).", "PBEsol single point, with a search for lower electronic states, in the DFT code, 9 runs (81 to 111 atoms): 178 to 666 s each on 8 vCPUs (AMD EPYC, Intel Xeon).", "RPBE stresses of the perfect crystal, for its lattice, in the DFT code (3 atoms): 19 s on 16 vCPUs (AMD EPYC).", "RPBE single point, with a search for lower electronic states, in the DFT code, 9 runs (81 to 111 atoms): 123 to 751 s each on 8 vCPUs (AMD EPYC, Intel Xeon).", "r²SCAN single point, with a search for lower electronic states, in the DFT code, in which at least one calculation stopped for want of memory (111 atoms): 1,634 s on 8 vCPUs (AMD EPYC).", "r²SCAN single point, with a search for lower electronic states, in the DFT code (111 atoms): 60 s on one H200.", "PBEsol single point, with a search for lower electronic states, in the DFT code (111 atoms): 23 s on one H200.", "RPBE single point, with a search for lower electronic states, in the DFT code (111 atoms): 23 s on one H200.", "rev-vdW-DF2 stresses of the perfect crystal, for its lattice, in the DFT code (3 atoms): 36 s on 16 vCPUs (Intel Xeon).", "rev-vdW-DF2 single point, with a search for lower electronic states, in the DFT code, 2 runs (81 to 82 atoms): 142 to 218 s each on 8 vCPUs (AMD EPYC, Intel Xeon).", "r²SCAN relaxation (433 atoms): 20 s on one H100.", "r²SCAN single point, with a search for lower electronic states, in the DFT code, 2 runs (432 to 433 atoms): 74 to 118 s each on one H100.", "PBEsol single point, with a search for lower electronic states, in the DFT code, 2 runs (432 to 433 atoms): 28 to 38 s each on one H100.", "RPBE single point, with a search for lower electronic states, in the DFT code, 2 runs (432 to 433 atoms): 32 to 40 s each on one H100.", "rev-vdW-DF2 single point, with a search for lower electronic states, in the DFT code, 2 runs (432 to 433 atoms): 28 to 55 s each on one H100."]}